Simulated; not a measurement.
{"formula": "HfSnO4", "space_group": "Cmmm", "property": "Mössbauer parameters", "of": {"nucleus": "119Sn"}, "method": {"name": "r²SCAN", "program": "dft", "known_error": "In our tests its isomer shifts missed 27 measured ones by 0.12 mm/s on average, and its splittings were typically a quarter off, and too large for tin(II)."}, "notes": ["The parameters are for atoms at rest. Velocities are for the γ ray of 23.87 keV. The splitting has the sign of eQVzz, for the excited level's tabulated quadrupole moment Q of −132 mb (Stone, IAEA, INDC(NDS)-0833, 2021).", "The isomer shift is against CaSnO₃ or SnO₂, from the density at the nucleus by a straight line that is fitted to the measured shifts of 27 sites. How well it ranks similar crystals hasn't been tested.", "Spin–orbit coupling is left out, which can move the gradients at and beside Hf and Sn. In our tests it moved some heavy elements' by next to nothing, and Bi's in Bi₂Se₃ by over half.", "Where the asymmetry is near 1, the signs and Vzz's axis say little.", "The remaining notes are on the crystal's structure and ground state.", "The gap in r²SCAN is typically 20 to 30% too narrow, by our tests."], "values": {"sites": {"Sn": {"isomer_shift_mm_per_s": 0.06, "quadrupole_splitting_mm_per_s": -0.52, "Vzz_1e21_V_per_m2": 5.65, "asymmetry": 0.86, "Vzz_axis": "along b"}}}, "structure": {"cell": {"a": 6.779, "b": 6.831, "c": 3.201}, "sites": [["Hf", "2a", 0, 0, 0], ["Sn", "2c", 0.5, 0, 0.5], ["O", "4h", 0.1957, 0, 0.5], ["O", "4i", 0, 0.3062, 0]], "relaxed_in": "r²SCAN", "starting_structure": "a calculated one, made by putting other elements into a structure from the Materials Project or the Crystallography Open Database and relaxing it with the learned potential PET-OMat"}, "ground_state": {"method": "r²SCAN", "program": "dft", "energy_above_hull_meV_per_atom": 26, "magnetic_order": "none"}, "notes_on_the_results": {"notes": ["By Löwdin's projections, Sn's valence shell holds 0.81 s and 1.44 p electrons, of which the p orbital along the axis of Vzz holds 0.46 electrons, and the two across it 0.49 each on average. These counts move charge from anions to cations, so they compare only between sites with like neighbours, and to about 0.03 electron. In our tests an imbalance of under 0.2 electron followed the gradient poorly. In a few test crystals an s electron was worth about +3.6 mm/s of shift, and a p electron −0.4."]}, "run_times": {"this_property": ["r²SCAN single point with electric field gradients (6 atoms, 512 k-points): 7 s on 4 vCPUs (AMD EPYC).", "r²SCAN single point (6 atoms, 512 k-points): 8 s on 4 vCPUs (AMD EPYC).", "Together these used 60 vCPU-seconds."]}}